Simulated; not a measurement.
{"formula": "La3TaO7", "space_group": "Cmcm", "property": "Seebeck coefficient against doping and temperature", "of": {"carriers": "electrons"}, "method": {"name": "Boltzmann equation at a constant relaxation time, on r²SCAN's bands with spin–orbit coupling", "program": "The DFT code and BoltzTraP2 26.3.1", "known_error": "In our only tests with gaps over 1 eV in r²SCAN, on three oxides and TiCoSb, whose gaps reach 2.2 eV, it fell short of all 14 measured coefficients, typically by a third."}, "notes": ["BoltzTraP2 interpolated the bands from 130 k-points that symmetry leaves distinct, and misses further points near the edges by about 1 meV.", "Each mass is that of one parabolic band with as many electrons and the same conductivity or Seebeck coefficient.", "The values without an axis are for grains of all orientations side by side.", "While one sign of carrier conducts, the coefficient depends on how the relaxation time changes with energy, and not on its length. The second set of values has scattering in proportion to the density of states, which in doped crystals missed measurements by more, nearly always falling short, and sometimes had the wrong sign.", "The highest power factor is sought among the dopings of 10¹⁷ to 10²¹ per cm³ that give the coefficient the carriers' own sign, and leave the Fermi level within 0.5 eV of the gap.", "Doping only moves the Fermi level in the static crystal's bands, which is crude at 10²¹ per cm³. Phonon drag and polarons are left out, and whether the crystal can be so doped or so heated isn't calculated.", "The remaining notes are on the crystal's structure and ground state.", "A crystal with this formula and space group has been made, but this one began from another, predicted structure, and needn't have the same arrangement of atoms.", "In a wide-gap oxide of Ti, V, Nb, Ta, Mo or W, the gap in r²SCAN is typically 0 to 15% below the measured edge of absorption, by our tests."], "caution": "The crystal's structure or ground state is in some doubt; see the notes after the results.", "values": {"net_doping_per_cm3": [1e+18, 1e+19, 1e+20, 1e+21], "seebeck_coefficient_microvolt_per_K": {"300 K": [-636, -439, -246, -68], "600 K": [-705, -506, -309, -116], "900 K": [-740, -541, -343, -147]}, "seebeck_coefficient_with_scattering_by_density_of_states_microvolt_per_K": {"300 K": [-558, -362, -187, -55], "600 K": [-667, -470, -276, -98], "900 K": [-712, -514, -316, -126]}, "seebeck_coefficient_by_axis_microvolt_per_K": {"a": {"300 K": [-628, -430, -237, -40], "600 K": [-679, -480, -281, -77], "900 K": [-712, -513, -315, -119]}, "b": {"300 K": [-607, -409, -217, -27], "600 K": [-665, -467, -269, -71], "900 K": [-706, -507, -309, -120]}, "c": {"300 K": [-645, -447, -254, -76], "600 K": [-714, -515, -318, -125], "900 K": [-746, -548, -350, -152]}}, "conductivity_over_relaxation_time_1e18_per_ohm_m_s": {"300 K": [0.016, 0.16, 1.6, 13], "600 K": [0.013, 0.13, 1.3, 11], "900 K": [0.011, 0.11, 1.1, 9.9]}, "conductivity_over_relaxation_time_by_axis_1e18_per_ohm_m_s": {"a": {"300 K": [0.004, 0.04, 0.39, 2.8], "600 K": [0.0029, 0.029, 0.28, 2.0], "900 K": [0.0022, 0.022, 0.21, 1.6]}, "b": {"300 K": [0.0086, 0.085, 0.79, 4.5], "600 K": [0.0054, 0.054, 0.51, 3.3], "900 K": [0.0038, 0.038, 0.37, 2.7]}, "c": {"300 K": [0.036, 0.36, 3.5, 32], "600 K": [0.032, 0.32, 3.2, 29], "900 K": [0.028, 0.28, 2.8, 26]}}, "fermi_level_above_the_conduction_band_bottom_eV": {"300 K": [-0.12, -0.06, 0.0, 0.11], "600 K": [-0.31, -0.19, -0.06, 0.1], "900 K": [-0.51, -0.33, -0.15, 0.07]}, "conductivity_mass_in_electron_masses": {"300 K": [1.7, 1.8, 1.8, 2.2], "600 K": [2.1, 2.1, 2.1, 2.5], "900 K": [2.5, 2.5, 2.5, 2.8]}, "seebeck_mass_in_electron_masses": {"300 K": [3.0, 3.0, 3.1, 2.3], "600 K": [2.6, 2.6, 2.5, 2.2], "900 K": [2.2, 2.2, 2.2, 2.0]}, "highest_power_factor_over_relaxation_time_1e10_W_per_m_K2_s": {"300 K": 11, "600 K": 18, "900 K": 23}, "doping_at_that_power_factor_per_cm3": {"300 K": 3e+20, "600 K": 5e+20, "900 K": 6e+20}, "seebeck_coefficient_at_that_power_factor_microvolt_per_K": {"300 K": -166, "600 K": -179, "900 K": -186}, "gap_of_these_bands_eV": 4.07}, "structure": {"cell": {"a": 7.731, "b": 11.073, "c": 7.825}, "sites": [["La", "4a", 0, 0, 0], ["La", "8g", 0.2345, 0.2661, 0.25], ["Ta", "4b", 0, 0.5, 0], ["O", "4c", 0, 0.1333, 0.25], ["O", "4c", 0, 0.4513, 0.25], ["O", "4c", 0, 0.8715, 0.25], ["O", "16h", 0.1884, 0.3789, 0.5264]], "relaxed_in": "r²SCAN", "starting_structure": "a guess, made by putting other elements into another crystal's structure, and relaxing or resizing it with learned potentials"}, "ground_state": {"method": "r²SCAN", "program": "dft", "energy_above_hull_meV_per_atom": 6, "magnetic_order": "none"}, "notes_on_the_results": {"notes": ["The bands have a gap of 4.07 eV, against a gap of 4.16 eV without spin–orbit coupling. r²SCAN puts empty f bands too low and filled ones too high, so these results would be unreliable if the narrow f bands of La lay near a band edge, which this calculation doesn't tell.", "Within 0.3 eV of their bottom, the conduction bands have minima at Γ (one valley) and at Γ (one valley, 0.21 eV higher).", "The remaining notes are on the crystal's structure and ground state.", "The crystal lies 6 meV per atom above another structure of this formula, one from the Materials Project in space group Cmcm too but with its atoms arranged differently."]}, "run_times": {"this_property": ["r²SCAN+SOC single point with band energies, 3 runs (22 atoms, 36 k-points): from 17 s (bands at 9 k-points) to 82 s (bands at 129 k-points) on 16 vCPUs (AMD EPYC), summing to 2.2 min.", "BoltzTraP2, band interpolation and Boltzmann transport (22 atoms, 26 bands, 130 irreducible k-points): 5 s on 4 vCPUs (AMD EPYC).", "BoltzTraP2, band interpolation and search for valleys (22 atoms, 26 bands, 130 irreducible k-points): 2 s on 4 vCPUs (AMD EPYC).", "Together these used 36 vCPU-minutes."]}}